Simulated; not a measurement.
{"formula": "Ba3P3O10Cl", "space_group": "Pca2_1", "property": "relaxed structure and ground state", "method": {"name": "MS2", "program": "VASP 6.6.1", "in_general": "The crystal is relaxed with density functional theory in VASP, a plane-wave PAW code, using MS2, a meta-GGA functional, with spin. DFT starts from a learned potential's guess (PET-MAD or PET-OMat) where that lies near the starting structure, and from the starting structure too where the guess goes far. A few collinear magnetic orders are tried wherever a moment survives, and the relaxation keeps the starting symmetry unless such an order lowers it. All this is at 0 K, for perfectly ordered crystals, without zero-point energy, spin–orbit coupling, a Hubbard U or long-range dispersion forces. VASP gives the energies, forces and stresses, and our own optimiser moves the atoms and the cell, with the stress corrected for the finite cutoff. In our tests, runs on one structure settled in states up to 0.17 eV per atom apart, and volumes were up to 8% too small."}, "structure": {"cell": {"a": 14.247, "b": 5.604, "c": 14.202}, "sites": [["Ba", "4a", 0.0581, 0.0107, 0], ["Ba", "4a", 0.1852, 0.5019, 0.4272], ["Ba", "4a", 0.2027, 0.9988, 0.7131], ["P", "4a", 0.0319, 0.4983, 0.6554], ["P", "4a", 0.0815, 0.5119, 0.8609], ["P", "4a", 0.1788, 0.4902, 0.1312], ["O", "4a", 0.0075, 0.515, 0.9372], ["O", "4a", 0.0201, 0.5334, 0.7654], ["O", "4a", 0.0473, 0.2403, 0.6326], ["O", "4a", 0.0686, 0.4073, 0.1244], ["O", "4a", 0.0992, 0.6753, 0.6139], ["O", "4a", 0.137, 0.2806, 0.858], ["O", "4a", 0.1448, 0.7308, 0.8642], ["O", "4a", 0.1863, 0.7343, 0.0857], ["O", "4a", 0.209, 0.486, 0.2328], ["O", "4a", 0.2222, 0.2902, 0.0728], ["Cl", "4a", 0.123, 0.9989, 0.3642]], "relaxed_in": "MS2", "starting_structure": "a measured one from the Crystallography Open Database", "before_relaxation": {"space_group": "Pca2_1", "cell": {"a": 14.277, "b": 5.597, "c": 14.159}, "sites": [["Ba", "4a", 0.0577, 0.0127, 0], ["Ba", "4a", 0.1829, 0.4991, 0.4269], ["Ba", "4a", 0.2027, 0.9973, 0.7132], ["P", "4a", 0.0349, 0.5034, 0.6515], ["P", "4a", 0.0852, 0.5137, 0.8594], ["P", "4a", 0.1774, 0.4913, 0.1316], ["O", "4a", 0.0082, 0.5182, 0.9326], ["O", "4a", 0.0298, 0.5447, 0.7604], ["O", "4a", 0.0508, 0.2467, 0.6299], ["O", "4a", 0.0676, 0.4099, 0.1254], ["O", "4a", 0.098, 0.6797, 0.605], ["O", "4a", 0.1385, 0.2804, 0.8571], ["O", "4a", 0.1481, 0.7301, 0.8671], ["O", "4a", 0.1841, 0.7352, 0.0879], ["O", "4a", 0.208, 0.4827, 0.2329], ["O", "4a", 0.2205, 0.2921, 0.0728], ["Cl", "4a", 0.1205, 0.9963, 0.3612]]}}, "values": {"volume_Å3_per_atom": 16.67, "density_g_per_cm3": 4.1, "formation_energy_eV_per_atom": -2.804, "band_gap_eV": 5.85, "least_direct_gap_eV": 5.85, "magnetic_order": "none"}, "measured": ["Measured at an unlisted temperature: a = 14.277 Å, b = 5.597 Å and c = 14.159 Å (Yu et al., Journal of the American Chemical Society, 2013; COD 4120694). The relaxed volume is 0.2% larger. In the measured cell, the relaxed fractional coordinates put every atom within 0.16 Å of its measured place."], "notes_on_the_results": {"notes": ["Relaxed Ba₃P₃O₁₀Cl: space group Pca2_1, 68 atoms in the primitive cell, 16.67 Å³ per atom, 4.10 g/cm³", "Neighbours: Ba1 has 9 O at 2.69 to 3.28 Å and 1 Cl at 3.22 Å [1 more O at 3.82 Å]. Ba2 has 7 O at 2.73 to 3.18 Å and 2 Cl at 3.06 and 3.09 Å [2 more O at 3.72 to 3.81 Å]. Ba3 has 8 O at 2.73 to 3.15 Å and 1 Cl at 3.28 Å [1 more O at 3.76 Å]. P1, P2 and P3 have 4 O at 1.50 to 1.64 Å. O1, O6, O7, O9 and O10 have 1 P at 1.51 to 1.53 Å and 3 Ba at 2.73 to 3.15 Å. O2 has 2 P at 1.58 and 1.62 Å (139° apart). O3 has 1 P at 1.50 Å and 2 Ba at 2.79 and 2.84 Å. O4 has 2 P at 1.59 and 1.64 Å (139° apart) and 1 Ba at 2.84 Å. O5 has 1 P at 1.50 Å and 3 Ba (1 at 2.73, 1 at 3.08 and 1 at 3.28 Å). O8 has 1 P at 1.52 Å and 3 Ba (1 at 2.69, 1 at 2.82 and 1 at 3.18 Å). Cl has 4 Ba at 3.06 to 3.28 Å. The shortest Ba–P distance is 3.43 Å.", "Formation energy: −2.804 eV per atom, from bcc Ba (space group Im-3m), black P (space group Cmce; measured enthalpies usually start from red P or else from white P, which lies higher), O₂ molecules and Cl₂ molecules.", "Magnetism: no moments survive from a start with parallel spins.", "Band gap (MS2): 5.85 eV, direct, at Γ."]}, "run_times": {"this_calculation": ["The learned potential PET-MAD, first guess at the structure, which DFT may not use (68 atoms): 23 s on 4 vCPUs (Intel Xeon).", "VASP, MS2 single point, 2 runs (68 atoms): 18 min (4 k-points, spin-polarised, light settings) and 25 min (24 k-points) on 16 vCPUs (AMD EPYC).", "The learned potential PET-OMat, finite-difference Hessian to precondition DFT's relaxation (68 atoms): 26 s on 4 vCPUs (AMD EPYC).", "VASP, MS2 relaxation (68 atoms, 4 k-points, 5 steps): 34 min on 16 vCPUs (Intel Xeon).", "VASP, MS2 single point with band energies (68 atoms, 8 k-points, bands at 23 k-points): 64 min on 16 vCPUs (Intel Xeon).", "Together these used 38 vCPU-hours."]}}